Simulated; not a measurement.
{"molecule": "GaCl2(OH)", "what": "The cross section and rate for the ionisation of dichloro(hydroxo)gallium by electrons, with its polarisability, in the gas", "formula": "HCl2GaO", "ligands": {"OH": "hydroxo"}, "about": "Each species is calculated as one molecule in vacuum, in its lowest form found. Molecules are chosen to fill series, and some have never been made.", "series": ["The ions of MCl2(OH), in the gas", "The ions of Ga(OH)X2, in the gas", "The ions of GaCl2X, in the gas", "The ions of GaClₙ(OH), in the gas", "The ions of GaCl₃₋ₙ(OH)ₙ, in the gas"], "method": {"structure": "The lowest form found of the neutral, a singlet, from starts that the learned potential OrbMol-v2 proposed. It was relaxed in ωB97X-D3(BJ), in PySCF.", "cross_section": "The binary-encounter-Bethe (BEB) model of Kim and Rudd (Phys. Rev. A 50, 3954), a formula with no fitted constant, on the binding and kinetic energies of Hartree–Fock orbitals from PySCF 2.15.1. Those are in def2-TZVP. The level with the largest share (92%) of the orbital that ωB97X-D3(BJ)'s ion lacks is moved to ωB97M-V's vertical ionisation energy, as is any that lies above that, and the others keep Hartree–Fock's energies, which are often too deep. The rates depend strongly on those levels, so they're rougher than the peak. It's the total over all the ions that a collision gives, but leaves out excitation followed by autoionisation. Orbitals of like energies are listed together. Atoms beyond Ne have that basis uncontracted, and SBKJC core potentials, after Huo and Kim (Chem. Phys. Lett. 319, 576). Ionisation from those cores is left out.", "on_G₀W₀'s_levels": "The same sum, on ωB97X-D3(BJ)'s orbitals in that basis, with their binding energies from PySCF's G₀W₀ (density-fitted, by analytic continuation), and with no level moved. Each estimates a band of the photoelectron spectrum, without spin–orbit coupling, though beyond about 20 eV a real band often breaks up into satellites. Levels that DFT puts deeper than 40 eV only keep DFT's energies, and are marked so. A level's make-up is Löwdin's, in the free atoms' orbitals.", "dipole_and_polarisability": "ωB97M-V without its VV10 term, in PySCF, with all electrons in x2c-TZVPPall and diffuse functions. The polarisability is the electronic part alone, from the dipole in small static fields."}, "checks_against_measurements": ["On 13 measured peak cross sections of main-group molecules (etchants, CO2 and halides of Si, Ga, Ge and Sn), BEB on Hartree–Fock's levels is off by a mean of 1.54 Å² (20.6%), and it misses the limits that were set beforehand (20% in values, 50% in their differences, and 85% of those with the right sign). Its mean signed error is -9.8%, and its largest is 3.71 Å². Its differences between related molecules are 38% off, and 10 of the 11 that are clearly not zero have the right sign. On those 13, BEB on G₀W₀'s levels is off by 22.7%, and misses the limits too. On 7 more (alcohols, oxides of nitrogen and C2H2), which are too few to judge, the two are off by 12.5% and 20.6%, or 16.1% and 19.5% with a rough value for SiMe4.", "The rates, and the cross sections away from the peak, aren't checked.", "On 240 measured photoelectron bands up to 20 eV, of 50 small closed-shell molecules with no metal (matched in order), G₀W₀ is off by a mean of 0.24 eV (1.6%) and at most 1.0 eV, which passes the limit of 3% that was set beforehand. On 58 measured first bands of closed shells, many with heavy atoms, G₀W₀ is off by a mean of 0.15 eV (1.3%) and at most 0.5 eV, which passes the limit of 3% that was set beforehand. Radicals' aren't checked.", "On 16 measured polarisabilities (of hydrides, halides, three metallocenes and OsO4), ωB97M-V is off by a mean of 0.31 Å³ (3.6%), which passes the limit of 6% that was set beforehand, as do its trends. It had no case like this one, so this counts as unchecked."], "vertical_ionisation_energy_eV": {"ωB97M-V": 11.97, "PBE0-D3(BJ)": 11.52, "r²SCAN-D4": 11.18, "B2GP-PLYP-D3(BJ)": 11.87, "CCSD(T)": 12.04}, "Hartree–Fock_orbitals_[binding_eV,kinetic_eV,electrons]": [[12.8, 25.5, 2, "moved to the ionisation energy"], [12.9, 24.7, 2], [13.2, 31.5, 4], [14.0, 34.7, 2], [14.3, 51.9, 2], [14.8, 39.9, 2], [16.5, 36.5, 2], [18.9, 49.6, 2], [29.6, 32.0, 4], [33.4, 305.5, 2], [34.1, 343.0, 8], [36.7, 114.8, 2], [125.2, 166.7, 6], [181.1, 88.5, 2], [559.8, 794.5, 2]], "BEB_cross_section_Å²": {"12 eV": 0.0029, "15 eV": 0.81, "20 eV": 3.1, "30 eV": 6.31, "50 eV": 9.13, "70 eV": 9.88, "100 eV": 9.8, "200 eV": 8.06, "500 eV": 4.97, "1000 eV": 3.11}, "its_peak": {"eV": 80, "Å²": 9.95}, "BEB_rate_coefficient_for_Maxwellian_electrons_m³_per_s": {"kT = 2 eV": {"value": 1.1e-16, "with_the_methods'_highest_and_lowest_ionisation_energies": [1.1e-16, 1.3e-16]}, "kT = 3 eV": {"value": 1.2e-15, "with_the_methods'_highest_and_lowest_ionisation_energies": [1.2e-15, 1.4e-15]}, "kT = 5 eV": {"value": 1e-14, "with_the_methods'_highest_and_lowest_ionisation_energies": [1e-14, 1.1e-14]}, "kT = 10 eV": {"value": 6.1e-14, "with_the_methods'_highest_and_lowest_ionisation_energies": [6.1e-14, 6.4e-14]}}, "on_G₀W₀'s_levels": {"G₀W₀_levels_[binding_eV,kinetic_eV,electrons,make-up]": [[12.1, 26.5, 2, "98% Cl 3p"], [12.3, 32.9, 2, "81% Cl 3p"], [12.3, 41.7, 4, "66% Cl 3p, 32% O 2p"], [13.1, 35.2, 2, "50% Cl 3p, 35% O 2p"], [13.1, 41.2, 2, "60% Cl 3p, 30% O 2p"], [13.8, 34.8, 2, "63% Cl 3p, 23% O 2p"], [15.5, 37.9, 2, "46% Cl 3p, 25% O 2p"], [17.7, 48.7, 2, "55% O 2p"], [25.1, 101.3, 2, "65% Cl 3s, 23% Ga 3d"], [25.5, 114.5, 2, "61% Cl 3s, 27% Ga 3d"], [28.1, 261.2, 4, "75% Ga 3d, 20% Cl 3s"], [28.1, 344.1, 6, "96% Ga 3d"], [31.5, 88.6, 2, "68% O 2s"], [107.0, 165.5, 6, "100% Ga 3p", "DFT's"], [157.9, 87.8, 2, "100% Ga 3s", "DFT's"], [523.4, 793.9, 2, "100% O 1s", "DFT's"]], "BEB_cross_section_Å²": {"15 eV": 1.17, "20 eV": 3.67, "30 eV": 7.07, "50 eV": 10.0, "70 eV": 10.8, "100 eV": 10.7, "200 eV": 8.82, "500 eV": 5.49, "1000 eV": 3.44}, "its_peak": {"eV": 80, "Å²": 10.8}, "BEB_rate_coefficient_for_Maxwellian_electrons_m³_per_s": {"kT = 2 eV": 1.4e-16, "kT = 3 eV": 1.6e-15, "kT = 5 eV": 1.2e-14, "kT = 10 eV": 7e-14}, "agreement": "Its first level, at 12.14 eV, is 1% above ωB97M-V's vertical ionisation energy without its spin–orbit shift. Its peak is 9% above that on Hartree–Fock's levels, and its rate at kT = 3 eV is 26% above theirs."}, "in_ωB97M-V": {"dipole_moment_D": 1.35, "mean_polarisability_Å³": 8.7}, "atoms_in_ωB97X-D3(BJ)_Å": "Ga 0.000 0.000 0.000; Cl -0.332 0.868 -1.890; Cl 1.889 -0.825 0.494; O -1.323 -0.024 1.170; H -1.093 -0.444 2.004", "run_times": ["ωB97X-D3(BJ) relaxations of a neutral species, with its vibrations, and its single points in four functionals and with spin–orbit coupling, and its ions at that structure, its Hartree–Fock orbitals and its dipole in small fields, in PySCF (5 atoms): 307 s on 4 vCPUs (AMD EPYC).", "ωB97X-D3(BJ) single points of a neutral and its cation, with the neutral's Hartree–Fock orbitals and G0W0 levels, in PySCF (5 atoms): 60 s on 4 vCPUs (AMD EPYC)."]}